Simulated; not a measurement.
{"formula": "Li3AmS3", "space_group": "R-3", "property": "Bader charges", "method": {"name": "r²SCAN, with Bader's analysis of the density", "program": "our DFT code", "known_error": "In our tests on over 100 crystals, our DFT code's and VASP's mean charges of an element differed by 0.01 e in the median, and by about 0.3 e at most, in perchlorates, where our DFT code's match a calculation with all the electrons."}, "notes": ["A Bader charge is not an oxidation state: in a salt it's usually smaller, and in an alloy it also counts how the atoms share the space.", "Our own script averages the atoms' charges, and gives any maximum of the density on a bond between two like atoms of a non-metal or metalloid to those atoms.", "Electrons between the atoms, as in an electride, count as an atom's unless the density has a maximum there.", "The values leave out spin–orbit coupling.", "The remaining notes are on the crystal's structure and ground state.", "Nearly all the compounds of Am from which the hull is built are copies of like elements' compounds, so a missing competing phase is likelier than usual.", "A partly filled 5f shell has several states in r²SCAN, and a calculation can end in one that is up to 0.1 eV per atom above the lowest, with another gap and another ranking of the magnetic orders. In our tests against measurement, r²SCAN bound trivalent americium too weakly, by about 0.8 eV for each Am atom, and tetravalent by 0.4. So it can make americium divalent where it really isn't.", "The ground state's moments on americium are the spins alone, without the orbital moments that spin–orbit coupling brings. In trivalent americium, the usual kind, the orbital moment cancels the spin, so americium may really have no moment.", "r²SCAN puts the filled 5f levels of americium too high and the empty ones too low, which can close a gap, and then makes its magnetic order unreliable.", "r²SCAN can give a metal moments that are too large, or that the real one lacks, and can choose the wrong order."], "caution": "The crystal's structure or ground state is in some doubt; see the notes after the results.", "structure": {"cell": {"a": 7.009, "c": 19.774}, "sites": [["Li", "18f", 0.0107, 0.3049, 0.1227], ["Am", "6c", 0, 0, 0.3339], ["S", "18f", 0.0048, 0.3677, 0.9144]], "relaxed_in": "r²SCAN", "starting_structure": "a guess, made by putting other elements into another crystal's structure, with its cell estimated from like compounds, by learned potentials and a fit to DFT's volumes"}, "values": {"mean_charges_e": {"Li": 0.88, "Am": 1.74, "S": -1.46}, "mean_basin_volumes_Å3": {"Li": 3.7, "Am": 20.2, "S": 36.0}}, "ground_state": {"method": "r²SCAN", "program": "our DFT code", "energy_above_hull_meV_per_atom": 32, "magnetic_order": "ferromagnetic"}, "notes_on_the_results": {"notes": ["The remaining notes are on the crystal's structure and ground state.", "Spin–orbit coupling takes the ground state's density of states at the Fermi level from 0.21 to 0.56 per eV per atom. So large a change may come from a sharp peak, and is then unreliable."]}, "run_times": {"this_property": ["Our DFT code, r²SCAN single point with Bader charges (14 atoms, 392 k-points, spin-polarised): 66 s on 16 vCPUs (Intel Xeon)."]}}